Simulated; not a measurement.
{"formula": "Au2S", "space_group": "Pn-3m", "property": "band gap under pressure", "method": {"name": "r²SCAN, from cells of slightly less and more volume with the shape and atoms relaxed, at 0 K", "program": "dft", "known_error": "In our tests of r²SCAN on nine mostly stiff crystals without moments, the gap's dE/d ln V was on average 1.0 eV from the measured one and its dE/dP 7 meV per GPa, though a soft crystal's error per GPa can be many times that."}, "notes": ["The slopes leave out spin–orbit coupling, which can change them.", "The remaining notes are on the crystal's structure and ground state.", "The gap in r²SCAN is typically 20 to 30% too narrow, by our tests.", "With spin–orbit coupling a gap in r²SCAN is usually too narrow, so it needn't be nearer the real one than the gap without."], "caution": "Some of these results are doubtful; see the notes after them.", "structure": {"origin_choice": 2, "cell": {"a": 5.279}, "sites": [["Au", "4b", 0, 0, 0], ["S", "2a", 0.25, 0.25, 0.25]], "relaxed_in": "r²SCAN", "starting_structure": "a measured one from the Crystallography Open Database"}, "values": {"gap_slope_with_pressure_meV_per_GPa": null, "gap_slope_with_log_volume_eV": null, "least_direct_gap_slope_with_log_volume_eV": null, "hydrostatic_bulk_modulus_GPa": 78.2}, "measured": ["Measured: bulk modulus 18.6 GPa (cubic cuprite-type, powder, 300 K, diamond-anvil cell synchrotron XRD).", "Measured: bulk modulus 16.4 GPa (cubic cuprite-type, powder, 300 K, diamond-anvil cell synchrotron XRD)."], "ground_state": {"method": "r²SCAN", "program": "dft", "energy_above_hull_meV_per_atom": 0, "band_gap_eV": 2.43, "band_gap_with_spin_orbit_eV": 2.0, "magnetic_order": "none"}, "notes_on_the_results": {"notes": ["With 2% less and more volume (steps of 0.02 in ln V), and the shape and atoms relaxed, the pressure changes by +1.65 and −1.48 GPa, which is a bulk modulus of 78.2 GPa.", "The r²SCAN gap changes by −89 meV when squeezed and by −42 meV when stretched. Those make no single slope. The squeezed side alone gives a dE/d ln V of 4.45 eV and the stretched side −2.12, and neither counts as a result.", "The least direct gap changes by −89 meV when squeezed and by −42 meV when stretched. Those make no single slope. The squeezed side alone gives a dE/d ln V of 4.45 eV and the stretched side −2.12, and neither counts as a result.", "The remaining notes are on the crystal's structure and ground state.", "Its volume ends 16% larger than in the measured structure from which it began, which is beyond the usual error."]}, "run_times": {"this_property": ["r²SCAN relaxation in a fixed cell, 3 runs (6 atoms, 256 k-points, 1 step): 4 s each on 4 vCPUs (AMD EPYC), summing to 12 s.", "r²SCAN single point with band energies, 3 runs (6 atoms, 54 k-points, bands at 14 k-points): 2 s each on 4 vCPUs (AMD EPYC), summing to 6 s.", "Together these used 72 vCPU-seconds."]}}